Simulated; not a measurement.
{"material": "amorphous Ge₄₄As₆Te₅₀", "nominal_atomic_percent": {"As": 6.0, "Ge": 44.0, "Te": 50.0}, "how_its_cells_were_made": "A learned potential (a NEP) cooled 6 melts of about 100 atoms (starting temperature 1200 K) at 0.7 K/ps, under 0.3 GPa, and another, PET-MAD, annealed them. VASP, in r²SCAN+rVV10 without spin, then relaxed each glass's atoms and volume at 0 K. The melts were cooled under a load, which was chosen to bring six trial glasses near their measured densities. So fast a quench leaves more disorder than a real glass has, and the composition may really crystallise or unmix.", "cell": "Number 2 of 6. One cell's values scatter about the glass's.", "atoms_in_the_cell": {"As": 6, "Ge": 44, "Te": 50}, "structure": {"method": "A learned potential's quench, last relaxed in r²SCAN+rVV10 by our DFT code.", "cubic_cell_side_angstrom": 14.532, "positions_angstrom": {"As": [[9.11, 6.63, 7.32], [10.23, 7.07, 9.46], [13.83, 3.46, 13.43], [6.58, 8.45, 9.79], [5.86, 10.6, 10.83], [9.98, 8.3, 4.2]], "Ge": [[4.92, 1.22, 14.14], [1.48, 7.27, 13.33], [7.1, 8.09, 7.25], [2.95, 1.0, 10.3], [8.75, 13.07, 8.45], [0.73, 9.56, 13.76], [12.78, 6.33, 1.95], [14.39, 2.42, 11.13], [12.51, 14.1, 0.57], [1.56, 4.38, 7.99], [7.66, 7.66, 1.36], [0.39, 0.43, 7.47], [13.06, 14.47, 10.8], [4.23, 1.24, 3.26], [5.62, 12.2, 5.9], [13.27, 10.12, 0.77], [6.86, 1.62, 6.77], [14.04, 7.87, 9.03], [3.61, 9.9, 11.57], [11.8, 11.35, 2.77], [0.46, 4.97, 1.86], [11.4, 3.45, 14.43], [9.02, 1.35, 11.16], [3.1, 9.37, 5.4], [6.93, 9.97, 12.99], [13.11, 2.71, 5.02], [14.37, 10.59, 11.71], [5.48, 6.28, 6.71], [2.02, 2.28, 4.28], [4.06, 3.61, 14.01], [2.87, 0.18, 7.83], [1.86, 8.77, 8.57], [10.03, 1.9, 3.47], [6.72, 2.38, 10.76], [8.12, 4.27, 7.57], [7.63, 8.93, 4.91], [14.05, 5.86, 12.86], [6.52, 6.06, 11.19], [7.49, 2.55, 2.59], [8.93, 9.05, 10.04], [13.3, 9.26, 5.37], [8.65, 13.06, 14.19], [10.48, 6.02, 3.24], [9.28, 0.72, 7.28]], "Te": [[6.64, 3.93, 12.96], [13.82, 2.87, 7.78], [12.83, 7.11, 6.81], [14.18, 8.5, 2.93], [12.12, 7.15, 14.05], [3.64, 10.72, 3.22], [5.18, 0.2, 11.64], [10.97, 1.2, 12.99], [8.89, 13.24, 11.04], [7.55, 1.04, 0.23], [12.39, 2.09, 2.13], [3.02, 10.76, 13.95], [9.74, 9.27, 1.79], [0.48, 4.72, 4.46], [1.17, 0.17, 12.06], [1.12, 2.67, 0.65], [4.85, 3.66, 2.08], [10.58, 4.13, 5.06], [11.11, 0.39, 5.45], [8.86, 5.3, 1.32], [1.86, 11.17, 9.99], [3.08, 6.78, 5.68], [9.15, 5.47, 11.22], [5.87, 7.89, 3.21], [10.21, 13.38, 1.98], [2.43, 6.63, 1.16], [11.91, 11.49, 5.42], [2.36, 3.6, 10.55], [3.13, 7.29, 11.27], [4.7, 10.18, 7.3], [5.63, 4.62, 8.77], [0.91, 10.4, 6.48], [13.46, 13.06, 8.49], [6.97, 4.81, 5.15], [3.27, 2.61, 6.7], [7.67, 11.56, 4.42], [13.53, 5.57, 10.33], [10.63, 1.92, 9.16], [14.25, 12.39, 1.98], [12.61, 12.34, 12.54], [12.54, 9.64, 10.17], [6.1, 13.66, 8.05], [6.49, 11.64, 0.37], [6.8, 0.45, 4.26], [6.05, 7.64, 13.83], [3.31, 12.97, 4.83], [9.55, 10.63, 7.98], [0.33, 0.23, 4.82], [3.63, 14.19, 1.23], [9.45, 9.76, 12.49]]}}, "density": {"method": "The volume that VASP's r²SCAN+rVV10 gave after the learned potential's quench.", "known_error": "It was about 4% under the measured density in 32 chalcogenide glasses and films.", "g_per_cm3": 5.42}, "thermal_conductivity": {"method": "Calculated by the harmonic theory of Allen and Feldman, in r²SCAN+rVV10 without spin, by our plane-wave PAW DFT code. That relaxed the cell's atoms again at its volume, to 0.003 eV/Å, and found its force constants by perturbation theory, at 300 eV and Γ. They were interpolated to 4×4×4 wavevectors. The long-ranged forces of the Born charges are left out in this cell, where the filled and empty levels at that k-point, which may be a defect's, lie within 0.5 eV, and the levels there are smeared by 0.05 eV. A mode's diffusivity sums its couplings to the others by the heat flux, and we gave that sum's delta function a Gaussian's standard deviation of 0.33 meV, which is four spacings of the lower half of the modes. The modes have Bose–Einstein statistics, and the structure is frozen at every temperature. Anharmonicity, the long free paths of sound waves, any electrons' heat and a film's interfaces are left out.", "known_error": "It usually reads low, and it failed its check on changes. For about 35 chalcogenide glasses and films at room temperature, it gave a median of about 0.75 of the measured value, and 0.6 to 1.15 for eight in ten. Most bulk selenides read about 0.7, as did Ge₂Sb₂Te₅, the best-measured film, while one laboratory's films and two Te-rich glasses mostly read high. It followed the changes among bulk Ge–Ga–Se glasses, but among like tellurides it did worse than assuming none. Other temperatures are unchecked, and many such glasses soften or crystallise below 600 K.", "at_300_k_w_per_m_k": 0.153, "along_x_y_and_z_at_300_k_w_per_m_k": [0.148, 0.141, 0.169], "by_temperature_w_per_m_k": {"100 K": 0.141, "150 K": 0.148, "200 K": 0.151, "250 K": 0.152, "300 K": 0.153, "400 K": 0.153, "500 K": 0.154, "600 K": 0.154}}, "run_times": ["r²SCAN+rVV10 relaxation, perturbation theory and Allen–Feldman sums in our DFT code (100 atoms): 1,257 s on 16 vCPUs (AMD EPYC)."]}